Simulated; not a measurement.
{"formula": "LiGeBS4", "space_group": "I-4", "property": "refractive index and optical absorption", "method": {"name": "r²SCAN by independent particles, moved to HSE06's gap, without excitons, local fields, phonons or spin–orbit coupling", "program": "dft", "known_error": "In our tests on 54 crystals with direct gaps over 1.2 eV, it missed the refractive index measured below the gap by 3% on average, while Abbe numbers were about a quarter too high, and absorption near the edge was often only half the measured."}, "notes": ["The onsets share the error of HSE06's gap. In our tests on 150 semiconductors to which it gave 1 to 4 eV, HSE06 missed the measured gap by 0.3 eV on average, and was up to about 1 eV too narrow in ionic ones.", "Coordinates of k are in the reciprocal axes of the conventional cell.", "The remaining notes are on the crystal's structure and ground state.", "The gap in r²SCAN is typically 20 to 30% too narrow, by our tests."], "structure": {"cell": {"a": 5.559, "c": 8.654}, "sites": [["Li", "2a", 0, 0, 0], ["Ge", "2b", 0, 0, 0.5], ["B", "2c", 0, 0.5, 0.25], ["S", "8g", 0.1997, 0.2718, 0.3588]], "relaxed_in": "r²SCAN", "starting_structure": "a calculated one from the Open Quantum Materials Database"}, "values": {"refractive_index_at_long_wavelengths": 2.3, "electronic_permittivity": 5.29, "refractive_index_at_589_nm": 2.39, "refractive_index_at_589_nm_by_polarisation": {"across c": 2.4, "along c": 2.38}, "birefringence_at_long_wavelengths": 0.028, "birefringence_at_589_nm": 0.024, "abbe_number": 19, "onset_of_direct_absorption_at_1_per_μm_eV": 4.13, "onset_above_band_gap_eV": 0.45, "onset_of_direct_absorption_at_10_per_μm_eV": 4.27, "direct_absorption_at_589_nm_per_μm": 0, "efficiency_of_an_ideal_solar_cell_0.5_μm_thick_by_direct_absorption_percent": 0.0}, "ground_state": {"method": "r²SCAN", "program": "dft", "energy_above_hull_meV_per_atom": 3, "magnetic_order": "none"}, "notes_on_the_results": {"notes": ["Every transition is moved up by 0.79 eV, which makes the least direct gap 4.09 eV, as in HSE06. The band gap in HSE06 is 3.68 eV, and without phonons nothing is absorbed between the two.", "The transition across r²SCAN's least direct gap, at a point near k = (0.18, 0, 1), is weak: its Kane energy 2|p|²/m is 0.12 eV, as a mean over polarisations (0.17 across c and 0.00 along c). The first transition at that point whose mean Kane energy is 1 eV or more lies 1.57 eV higher.", "The polarisations' onsets lie close together: their spread, from where one reaches 1 per μm to where all do, is 0.03 eV.", "Up to 11 eV, the mean ε₂, smoothed by 0.1 eV, has peaks of 4.4 at 5.1 eV, 11 at 6.4 eV and 8.0 at 8.2 eV."]}, "run_times": {"this_property": ["HSE06 single point with band energies (7 atoms, 4×4×4 k-mesh, bands at 2 k-points): 14 s on 16 vCPUs (Intel Xeon).", "r²SCAN single point with independent-particle optics (7 atoms, 5×5×5 k-mesh, 49 bands, k·p interpolation between the k-points): 20 s on 4 vCPUs (Intel Xeon).", "r²SCAN single point with independent-particle optics (7 atoms, 5×5×5 k-mesh, 1 k-point for the optics, 14 empty bands): 9 s on 4 vCPUs (Intel Xeon).", "Together these used 5.7 vCPU-minutes."]}}